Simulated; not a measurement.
{"formula": "TaRh3Zn2", "space_group": "P4/mmm", "property": "relaxed structure and formation energy", "method": {"name": "r²SCAN", "program": "dft", "known_error": "On alloys and other crystals with few anions or none in our tests, it missed measured formation enthalpies by 0.05 eV per atom and volumes by 1.5% on average. Its competing phases and elements may have used any of our builds. Put on one zero, their energies agreed within 0.13 meV per atom in nine of ten, but about one magnetic run in fifty ended in another state."}, "notes": ["A learned potential took the relaxation's first steps, and DFT finished it. No distortion of lower symmetry was looked for, except any that an order of spins or orbitals brings, so the crystal may be unstable against one.", "The values with spin–orbit coupling rest on a further run, with no atom moved. All the others leave it out.", "The hull is built from a list of measured and predicted phases of these elements, in the same method. Most of those were relaxed by a learned potential and then loosely by DFT, which in a few left the potential's cell as it was.", "In our tests the cohesive energies of 22 transition metals missed by 0.4 eV per atom on average, and a compound carries its elements' errors in proportion.", "The states at the Fermi level are averaged over about 0.1 eV.", "A label such as Rh1 counts that element's sites, in the structure's order.", "The formation energy is relative to bcc Ta, fcc Rh and hcp Zn."], "values": {"formation_energy_eV_per_atom": -0.565, "energy_above_hull_meV_per_atom": 77, "cohesive_energy_eV_per_atom": 5.1, "band_gap_eV": 0.0, "states_at_fermi_level_per_eV_per_atom": 0.29, "unenhanced_sommerfeld_coefficient_mJ_per_K2_per_mol_of_atoms": 0.68, "density_g_per_cm3": 11.99, "volume_Å3_per_atom": 14.32, "magnetic_order": "none", "formation_energy_with_spin_orbit_eV_per_atom": -0.567, "band_gap_with_spin_orbit_eV": 0.0, "states_at_fermi_level_with_spin_orbit_per_eV_per_atom": 0.29, "dimensions_of_bonding": 3, "is_polar": false, "nearest_neighbours_Å": {"Rh–Zn": 2.6, "Ta–Rh": 2.66}, "neighbours": {"Ta": "8 Rh at 2.66 Å, 2 Zn at 3.01 Å and 4 Ta at 3.14 Å", "Rh1": "8 Zn at 2.60 Å and 6 Rh (2 at 2.90 and 4 at 3.14 Å)", "Rh2": "4 Ta at 2.66 Å, 4 Zn at 2.70 Å and 6 Rh (1 at 2.90, 1 at 2.93 and 4 at 3.14 Å)", "Zn": "8 Rh (4 at 2.60 and 4 at 2.70 Å), 1 Zn at 2.72 Å and 1 Ta at 3.01 Å"}, "lowest_mixture_of_other_formulas": [{"formula": "TaRh4Zn3", "space_group": "P4/mmm", "share_of_atoms": 0.667, "formation_energy_eV_per_atom": -0.637, "structure_is_from": "Alexandria"}, {"formula": "TaRh2Zn", "space_group": "I4/mmm", "share_of_atoms": 0.333, "formation_energy_eV_per_atom": -0.652, "structure_is_from": "OQMD"}], "energy_above_that_mixture_meV_per_atom": 77}, "structure": {"cell": {"a": 3.136, "c": 8.734}, "sites": [["Ta", "1a", 0, 0, 0], ["Rh", "1d", 0.5, 0.5, 0.5], ["Rh", "2h", 0.5, 0.5, 0.1678], ["Zn", "2g", 0, 0, 0.3446]], "relaxed_in": "r²SCAN", "before_relaxation": {"source": "a calculated one from the Alexandria database", "space_group": "P4/mmm", "cell": {"a": 3.166, "c": 8.829}, "sites": [["Ta", "1a", 0, 0, 0], ["Rh", "1d", 0.5, 0.5, 0.5], ["Rh", "2h", 0.5, 0.5, 0.1669], ["Zn", "2g", 0, 0, 0.3435]]}}, "notes_on_the_results": {"notes": ["Another structure of this formula, one from Alexandria in space group Cmmm, lies 70 meV per atom below the crystal. That structure has a formation energy of −0.635 eV per atom and 14.2 Å³ per atom, and is listed with 12 atoms in its primitive cell. On its own mesh of k-points, that structure's gap is zero in r²SCAN.", "No lower state came from starting with parallel spins.", "It has no gap, as the valence and conduction bands overlap, by at least 0.64 eV.", "With spin–orbit coupling it has no gap, as the valence and conduction bands overlap by at least 0.60 eV. Without it there is none, as they overlap by at least 0.64 eV. The two overlaps come from different k-points, so a change in them needn't all be the coupling's."]}, "run_times": {"relaxation_and_ground_state": ["The learned potential PET-MAD, first guess at the structure, which DFT may not use (6 atoms): 19 s on 4 vCPUs (Intel Xeon).", "r²SCAN single point, 5 runs (6 atoms): from 11 s (100 k-points, spin-polarised) to 15 s (384 k-points, spin-polarised, light settings) on 4 vCPUs (Intel Xeon), summing to 61 s.", "r²SCAN relaxation (6 atoms, 432 k-points, 5 steps): 19 s on 4 vCPUs (Intel Xeon).", "r²SCAN single point with band energies, 3 runs (6 atoms, 486 k-points): from 11 s (bands at 34 k-points) to 26 s (bands at 234 k-points) on 4 vCPUs (Intel Xeon), summing to 49 s.", "r²SCAN single point with band energies (6 atoms, 486 k-points, bands at 721 k-points): 13 s on 16 vCPUs (Intel Xeon).", "r²SCAN single point with density of states (6 atoms, 200 k-points, 1,600-point k-mesh for the density of states): 19 s on 4 vCPUs (Intel Xeon).", "r²SCAN+SOC single point with density of states (6 atoms, 200 k-points, 1,600-point k-mesh for the density of states): 19 s on 16 vCPUs (Intel Xeon).", "r²SCAN+SOC single point with band energies (6 atoms, 200 k-points, bands at 12 k-points): 24 s on 4 vCPUs (Intel Xeon).", "Together these used 21 vCPU-minutes."]}}